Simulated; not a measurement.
{"formula": "AlCr2Se4", "space_group": "Fd-3m", "property": "surface energy and work function", "of": {"face": "(1 1 1)", "terminations": ["Cr, with Al at 0.77 Å beneath it as cut", "Al, with 3 Se at 0.81 Å beneath it as cut"]}, "method": {"name": "r²SCAN on a slab", "program": "dft", "known_error": "In our r²SCAN tests on four faces of Fe and Ni, work functions were 0.25 to 1.0 eV too low, and Fe's mean surface energy matched measurement; other magnets' are untested."}, "notes": ["The slab was started in the crystal's magnetic order, and no other was tried at the face.", "The surface stress is rough: in our test on one face of a metal, it went from 0.8 to 1.9 N/m with the mesh and the thickness.", "The moments are sizes, for each element's outermost atoms, however deep those lie. Each is within a sphere whose radius is about 0.4 of its atom's shortest bond, so a change in that bond at the face changes the value by that alone.", "The cut breaks 6.1 Cr–Se (2.58 Å) and 4.1 Al–Se (2.43 Å) bonds per nm², for the two new faces together.", "The slab's two sides differ, so its energy and stress are their means, and any pair of numbers is in the order of the terminations.", "The slab is bare and stoichiometric. A learned potential (PET-OMat) chose its cut and starting positions, from which r²SCAN relaxed it, with its middle held. A reconstruction may have been missed, and no other thickness was tried.", "The remaining notes are on the crystal's structure and ground state.", "Without a U, r²SCAN can turn an insulating sulfide or selenide with moments into a metal, as r²SCAN did GaV₄S₈ in our tests, though most such metals had no gap in HSE06 either.", "r²SCAN can give a metal moments that are too large, or that the real one lacks, and can choose the wrong order."], "caution": "Some of these results are doubtful; see the notes after them.", "structure": {"origin_choice": 2, "cell": {"a": 10.616}, "sites": [["Al", "8a", 0.125, 0.125, 0.125], ["Cr", "16d", 0.5, 0.5, 0.5], ["Se", "32e", 0.257, 0.257, 0.257]], "relaxed_in": "r²SCAN", "starting_structure": "a calculated one from the Alexandria database", "slab": {"atoms": 28, "thickness_A": 12.3, "surface_cell": {"a": 7.51, "b": 7.51, "gamma": 120.0}}}, "values": {"mean_surface_energy_J_per_m2": 0.64, "work_function_eV": [3.8, 5.06], "mean_tensile_surface_stress_averaged_over_directions_N_per_m": 0.5, "outer_atoms_move_out_from_slab_middle_A": [{"Cr": -0.34}, {"Al": -1.11}], "moment_within_spheres_of_topmost_atoms_μB": [{"Cr": 3.72}, {"Cr": 2.99}], "their_moment_within_spheres_in_the_crystal_μB": [{"Cr": 3.28}, {"Cr": 3.28}]}, "ground_state": {"method": "r²SCAN", "program": "dft", "energy_above_hull_meV_per_atom": 32, "magnetic_order": "ferromagnetic"}, "notes_on_the_results": {"notes": ["Relaxing moves Al atoms by up to 1.1 Å, so the values are of a face that has rearranged, and may no longer end as it was cut.", "Another cut of this face gives 0.57 J/m²."]}, "run_times": {"this_property": ["The learned potential PET-OMat, first guess at the structure, which DFT may not use (14 atoms): 9 s on 4 vCPUs (AMD EPYC).", "The learned potential PET-OMat, screening and relaxations of candidate slabs, 4 runs: from 1.8 min (at most 103 atoms, 1 face) to 2.6 min (at most 96 atoms, 7 faces) on 16 vCPUs, summing to 8.0 min.", "r²SCAN relaxation in a fixed cell, 5 runs (spin-polarised, cell with vacuum): from 71 s (28 atoms, 25 k-points, 5 steps) to 4.2 min (56 atoms, 15 k-points, 6 steps) on 16 vCPUs, summing to 11 min.", "r²SCAN single point, 10 runs (spin-polarised): from 43 s (14 atoms, 864 k-points) to 2.9 min (28 atoms, 440 k-points) on 16 vCPUs, summing to 18 min.", "Together these used 10 vCPU-hours.", "These runs were for 5 cuts of its faces together."]}}